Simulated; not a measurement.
{"formula": "LaPS", "space_group": "Pnma", "property": "point defect", "of": {"defect": "F on S's site", "site": ["S", "4c", 0.0144, 0.25, 0.311]}, "method": {"name": "HSE06 supercell at one k-point, with the atoms held where r²SCAN left them after a search in PBEsol, and corrected for its size", "program": "VASP 6.6.1, with our DFT code for the band gap and the permittivities, and pydefect 0.10.1 for the correction", "known_error": "Twenty donors' levels were 0.13 eV from measured ones on average, but the eight deeper than 0.1 eV were 0.3 off and the worst 1.2."}, "notes": ["Charges from +1 to −1 were calculated, in a supercell of 96 atoms whose images lie 11.5 Å apart. There, at one mean-value k-point, away from Γ, VASP relaxed twelve defect structures with PBEsol, and then, with r²SCAN, the best at each charge that the defect held. A relaxation stops, often at its first step in the second functional, once it is predicted to gain under 4 meV more in the first or 8 meV in the second, and that gain is counted. One that runs out of steps may have up to 50 meV left. The size correction (after Kumagai and Oba) uses a static permittivity of 16.2 to 17.2 by axis. Of two sites it is on the one that is lowest at a charge of +1, by 0.05 eV in PBEsol. Its other charges were started only there, and on another site its levels may differ.", "Only the nearest neighbours are listed, so longer bonds may be left out."], "caution": "Some of these results are doubtful; see the notes after them.", "structure": {"cell": {"a": 5.737, "b": 5.636, "c": 17.342}, "sites": [["La", "4c", 0.0163, 0.25, 0.1374], ["La", "4c", 0.483, 0.25, 0.8504], ["P", "8d", 0.1879, 0.0497, 0.503], ["S", "4c", 0.0144, 0.25, 0.311], ["S", "4c", 0.4876, 0.25, 0.6801]], "relaxed_in": "r²SCAN", "starting_structure": "a calculated one from the Materials Project"}, "values": {"host_band_gap_eV": 0.74, "stable_charges": [1, 0], "further_charges_may_be_stable": true, "transition_levels": [{"charges": "+1/0", "above_valence_band_eV": null, "below_conduction_band_eV": null}]}, "ground_state": {"method": "r²SCAN", "program": "our DFT code", "energy_above_hull_meV_per_atom": 0, "magnetic_order": "none"}, "notes_on_the_results": {"notes": ["VASP then ran HSE06 on two of the defect's structures and on the perfect cell, with the atoms held. Those are the states that were stable in r²SCAN or might become so, and the hybrid hasn't tested any other charge. The valence-band top is the perfect cell's highest level, moved by r²SCAN's step from its k-point to the true top, and the gap of 0.7 eV is HSE06's by our DFT code.", "As the Fermi level rises through the gap, the defect's charge goes from +1 to 0. (+1/0) isn't settled: at a charge of 0, not every starting structure settled in the search for a distortion that traps its electron. It isn't known whether the defect can turn negative.", "Counting from the valence-band top, the study from r²SCAN's energies, in the same gap, has (+1/0) not settled.", "At a charge of +1, it has 3 La at 2.54 to 2.98 Å, where S had 5 La at 2.90 to 3.02 Å (of which 2 La are now 3.45 to 3.49 Å away), and lies 0.5 Å off the site.", "In HSE06 some of the charge is in a band at a charge of 0, so that state is left out.", "Much of the conduction-band bottom lies on La, whose 4f levels r²SCAN misplaces, so the defect's levels are less sure than usual. At a charge of −1 the extra electrons spread widely from each of the search's usual starting structures that settled in PBEsol, whose conduction band lies too low. So four distorted starting structures were relaxed again at a k-point where that band lies 0.52 eV higher. None gave a settled structure with those electrons localised in the gap. A DX centre isn't ruled out.", "These further numbers aren't settled. A state at a charge of 0 isn't counted, since some of the charge is in a band. If it is counted, then by HSE06's own states, at +1 and 0, (+1/0) lies 0.30 eV inside the conduction band. The energy of so spread an electron depends on the cell. At its one k-point, the perfect crystal's lowest empty level lies 0.43 eV above the conduction-band bottom, and the electron gains up to 0.06 eV by exchange with itself.", "The remaining notes are on the crystal's structure and ground state.", "Learned potentials relaxed some other structures of this formula and put them higher, and DFT didn't calculate them, so one may still be lower.", "In r²SCAN, a gap as narrow as this crystal's is often half the real one, or less."]}, "run_times": {"this_property": ["Our DFT code, r²SCAN single point (24 atoms, 18 k-points): 19 s on 4 vCPUs (AMD EPYC).", "Our DFT code, HSE06 single point with band energies (24 atoms, 18 k-points, bands at 5 k-points): 3.4 min on 32 vCPUs (AMD EPYC).", "Our DFT code, r²SCAN single point with band energies (24 atoms, 36 k-points, bands at 4 k-points): 34 s on 4 vCPUs (AMD EPYC).", "Our DFT code, r²SCAN DFPT Γ-point phonons, permittivity and Born charges with their ground state (24 atoms, 50 k-points, further k-points of its own for the field's response): 3.5 min on 16 vCPUs (AMD EPYC).", "pydefect, finite-size charge corrections, 28 runs: 2 to 6 s each on 4 vCPUs, summing to 94 s.", "Its runs, timed or not, include those on the perfect crystal, and the semilocal search for the defect's structures."]}}